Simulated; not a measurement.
{"formula": "C11H10N4", "space_group": "P-1", "property": "band gap", "method": {"name": "HSE06, without phonons or spin–orbit coupling, but for the values that name the coupling", "program": "dft", "known_error": ""}, "notes": ["HSE06's band edges were sought on its k-mesh, at points where the ground state's bands lie at or near their edges, and where its own levels pointed to a narrower gap. So a place that symmetry doesn't fix is usually taken from those bands, and is only rough.", "Coordinates of k are in the reciprocal axes of the conventional cell."], "values": {"band_gap_eV": 3.75, "gap_type": "indirect", "valence_top_at": "zone-boundary point k = (0, 0.5, 0)", "conduction_bottom_at": "zone-boundary point k = (0.5, 0.5, 0)", "least_direct_gap_eV": 3.82, "least_direct_gap_at": "near k = (0.29, 0.4, −0.15)", "band_gap_with_spin_orbit_eV": 3.75}, "structure": {"cell": {"a": 6.854, "b": 8.152, "c": 8.419, "alpha": 88.44, "beta": 72.32, "gamma": 86.86}, "sites": [["C", "2i", 0.1202, 0.4263, 0.2773], ["C", "2i", 0.2137, 0.9117, 0.3126], ["C", "2i", 0.2481, 0.091, 0.9765], ["C", "2i", 0.2561, 0.9223, 0.0055], ["C", "2i", 0.2517, 0.1435, 0.8181], ["C", "2i", 0.2569, 0.6743, 0.1178], ["C", "2i", 0.2676, 0.0314, 0.6903], ["C", "2i", 0.2745, 0.8061, 0.8781], ["C", "2i", 0.2769, 0.6472, 0.953], ["C", "2i", 0.281, 0.8635, 0.7181], ["C", "2i", 0.2984, 0.4201, 0.4403], ["H", "2i", 0.0137, 0.4038, 0.2094], ["H", "2i", 0.1115, 0.8382, 0.4096], ["H", "2i", 0.143, 0.0344, 0.3126], ["H", "2i", 0.2396, 0.1772, 0.0742], ["H", "2i", 0.2439, 0.2742, 0.7917], ["H", "2i", 0.2701, 0.0783, 0.5681], ["H", "2i", 0.2989, 0.5286, 0.8945], ["H", "2i", 0.2945, 0.7782, 0.6181], ["H", "2i", 0.3604, 0.9196, 0.3369], ["H", "2i", 0.3655, 0.3814, 0.5368], ["N", "2i", 0.1537, 0.337, 0.4003], ["N", "2i", 0.2401, 0.5567, 0.2445], ["N", "2i", 0.2438, 0.8385, 0.1516], ["N", "2i", 0.3566, 0.554, 0.3501]], "relaxed_in": "r²SCAN+rVV10", "starting_structure": "a measured one from the Crystallography Open Database"}, "ground_state": {"method": "r²SCAN+rVV10", "program": "dft", "energy_above_hull_meV_per_atom": 221, "band_gap_eV": 3.01, "magnetic_order": "none"}, "notes_on_the_results": {"notes": ["Spin–orbit coupling doesn't change the gap in r²SCAN on this structure, and so is taken not to change HSE06's."]}, "run_times": {"this_property": ["HSE06 single point with band energies (50 atoms, 12 k-points, bands at 7 k-points): 34 s on 16 vCPUs (AMD EPYC).", "r²SCAN single point, 2 runs (50 atoms): 6 s (24 k-points) and 14 s (90 k-points) on 16 vCPUs (AMD EPYC).", "r²SCAN single point with band energies, 3 runs (50 atoms, 24 k-points): from 10 s (bands at 30 k-points) to 13 s (bands at 107 k-points) on 16 vCPUs (AMD EPYC), summing to 35 s.", "r²SCAN+SOC single point with band energies (50 atoms, 24 k-points, with a search for the band edges over many further k-points): 20 s on 16 vCPUs (AMD EPYC).", "Together these used 29 vCPU-minutes.", "Of these, the runs added for a study of the band edges with spin–orbit coupling (methods run: r²SCAN, r²SCAN+SOC) used 20 vCPU-minutes.", "A calculation may also rest on runs that weren't added for it."]}}